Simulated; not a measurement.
{"formula": "Sc6AgC4", "space_group": "Cmcm", "property": "relaxed structure and formation energy", "method": {"name": "r²SCAN", "program": "dft", "known_error": "On alloys and other crystals with few anions or none in our tests, it missed measured formation enthalpies by 0.05 eV per atom and volumes by 1.5% on average. Its competing phases and elements may have used any of our builds. Put on one zero, their energies agreed within 0.13 meV per atom in nine of ten, but about one magnetic run in fifty ended in another state."}, "notes": ["A learned potential took the relaxation's first steps, and DFT finished it. No distortion of lower symmetry was looked for, except any that an order of spins or orbitals brings, so the crystal may be unstable against one.", "In our tests the cohesive energies of 22 transition metals missed by 0.4 eV per atom on average, and a compound carries its elements' errors in proportion.", "The states at the Fermi level are averaged over about 0.1 eV.", "A label such as Sc1 counts that element's sites, in the structure's order.", "The formation energy is relative to hcp Sc (ferromagnetic in r²SCAN, unlike the real metal; the moments lower that metal by about 40 meV per Sc atom), fcc Ag and graphite.", "Our list of phases has no other structure of this formula, so none was compared."], "values": {"formation_energy_eV_per_atom": -0.496, "energy_above_hull_meV_per_atom": 93, "cohesive_energy_eV_per_atom": 5.72, "band_gap_eV": 0.0, "states_at_fermi_level_per_eV_per_atom": 0.27, "unenhanced_sommerfeld_coefficient_mJ_per_K2_per_mol_of_atoms": 0.65, "density_g_per_cm3": 4.15, "volume_Å3_per_atom": 15.47, "magnetic_order": "antiferromagnetic", "kind_of_order_is_decided_in_this_method": true, "net_moment_μB_per_formula_unit": 0.0, "dimensions_of_bonding": 3, "is_polar": false, "nearest_neighbours_Å": {"Sc–C": 2.18, "Sc–Ag": 2.85}, "neighbours": {"Sc1": "6 C (4 at 2.41 and 2 at 2.54 Å) and 12 Sc at 3.07 to 3.42 Å [ScC₆ octahedron]", "Sc2": "2 C at 2.24 Å (145° apart), 3 Ag (2 at 2.85 and 1 at 3.32 Å) and 10 Sc (4 at 3.27, 2 at 3.42 and 4 at 3.66 Å)", "Sc3": "5 C (1 at 2.29, 2 at 2.35 and 2 at 2.48 Å), 12 Sc at 3.12 to 3.66 Å and 1 Ag at 3.44 Å", "Sc4": "3 C (1 at 2.18 and 2 at 2.20 Å), 2 Ag at 2.87 Å and 9 Sc at 3.07 to 3.44 Å", "Ag": "9 Sc (6 at 2.85 to 2.87 and 3 at 3.32 to 3.44 Å) and 2 Ag at 3.42 Å", "C1": "6 Sc at 2.20 to 2.54 Å", "C2": "6 Sc at 2.18 to 2.41 Å"}, "lowest_mixture_of_other_formulas": [{"formula": "Sc4C3", "space_group": "I-43d", "share_of_atoms": 0.795, "formation_energy_eV_per_atom": -0.641, "structure_is_from": "the Materials Project"}, {"formula": "ScAg2", "space_group": "I4/mmm", "share_of_atoms": 0.136, "formation_energy_eV_per_atom": -0.292, "structure_is_from": "the Materials Project"}, {"formula": "Sc2C", "space_group": "R-3m", "share_of_atoms": 0.068, "formation_energy_eV_per_atom": -0.579, "structure_is_by_analogy": true}], "energy_above_that_mixture_meV_per_atom": 93}, "structure": {"cell": {"a": 3.42, "b": 11.196, "c": 17.781}, "sites": [["Sc", "4a", 0, 0, 0], ["Sc", "4c", 0, 0.1538, 0.25], ["Sc", "8f", 0, 0.2713, 0.5742], ["Sc", "8f", 0, 0.4721, 0.1425], ["Ag", "4c", 0, 0.8572, 0.25], ["C", "8f", 0, 0.0945, 0.1298], ["C", "8f", 0, 0.363, 0.041]], "relaxed_in": "r²SCAN", "before_relaxation": {"source": "a calculated one from the Alexandria database", "space_group": "Cmcm", "cell": {"a": 3.398, "b": 11.262, "c": 17.937}, "sites": [["Sc", "4a", 0, 0, 0], ["Sc", "4c", 0, 0.1475, 0.25], ["Sc", "8f", 0, 0.2725, 0.5745], ["Sc", "8f", 0, 0.4711, 0.1424], ["Ag", "4c", 0, 0.8514, 0.25], ["C", "8f", 0, 0.0949, 0.1286], ["C", "8f", 0, 0.3633, 0.0408]]}}, "notes_on_the_results": {"notes": ["The hull is built from a list of measured and predicted phases of these elements, in the same method. Most of those were relaxed by a learned potential and then loosely by DFT, which in a few left the potential's cell as it was. Unlike the crystal, the competing phases and elements weren't searched for opposed orders of spins that no one atom holds, which could lower some of them.", "Through its 2 to 6 C, each Sc shares edges with 0 to 12 Sc, and corners with 6 to 10 Sc (Sc–C–Sc 95 to 177°). That count leaves out Ag.", "Each spin is spread over several atoms or lies between them. The spin density's absolute value adds up to 0.60 μB per formula unit, and the moments within atomic spheres, without their signs, to 0.18. The state that counts as parallel spins has a net moment of 0.67 μB per formula unit. DFT often gives a metal weak moments that the real one lacks, so this one's may not be real."]}, "run_times": {"relaxation_and_ground_state": ["The learned potential PET-MAD, first guess at the structure, which DFT may not use (22 atoms): 10 s on 4 vCPUs (AMD EPYC).", "r²SCAN single point, 2 runs (22 atoms): 25 s (120 k-points, light settings) and 27 s (40 k-points, spin-polarised) on 4 vCPUs (Intel Xeon).", "r²SCAN single point, 8 runs: from 12 s (22 atoms, 120 k-points, spin-polarised, light settings) to 61 s (44 atoms, 48 k-points, spin-polarised, light settings) on 16 vCPUs, summing to 3.9 min.", "r²SCAN relaxation, 2 runs (22 atoms, 225 k-points): 28 s (7 steps) and 49 s (spin-polarised, 5 steps) on 16 vCPUs (Intel Xeon).", "r²SCAN single point, 20 runs (spin-polarised): from 47 s (22 atoms, 48 k-points, light settings) to 33 min (44 atoms, 48 k-points, light settings) on 4 vCPUs (Intel Xeon), summing to 2.1 h.", "r²SCAN single point, 6 runs (44 atoms, spin-polarised): from 3.1 min (320 k-points) to 11 min (160 k-points) on 16 vCPUs (Intel Xeon), summing to 33 min.", "r²SCAN single point with band energies (44 atoms, 160 k-points, bands at 130 k-points, spin-polarised): 5.1 min on 16 vCPUs (Intel Xeon).", "Together these used 20 vCPU-hours."]}}